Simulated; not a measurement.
{"formula": "La3IrAg", "space_group": "P-1", "property": "orbital make-up of the electronic states", "method": {"name": "r²SCAN, with Löwdin's projections of the states", "program": "our DFT code", "known_error": "In our tests on 61 crystals, our DFT code and VASP agreed within 0.05 eV on a centre and 1 point on a share nine times in ten, but another choice of orbitals often changes a share by 10 to 60% of itself, and typically moves a centre by 0.1 eV, or by 0.3 for an early metal's d and 0.7 for a metal's p."}, "notes": ["Our DFT code projects the states on free atoms' orbitals, made orthogonal by Löwdin's method, and our own script averages over energy, so counts and shares are approximate.", "A shell's centre is the mean energy of the middle 80% of its filled states, over all its element's atoms, and its marks are the means around their 10% and 90% points. Its count includes its share of the bonds, so a formally empty shell has one too.", "Energies are from the Fermi level, and states are counted down to −12 eV, or −17 for La 5d. A shell may have gaps between its marks, so its centre is a mean and needn't be a level. Weight in a distant band can pull a mark far out, and the centre too.", "Densities of states are of both spins, and are converged to about 5%, except beside narrow peaks and in dips. Those at the Fermi level are averaged over about 0.1 eV, so beside a steep edge they take in its tail.", "The rest of the states lies in shells that aren't named, such as most elements' outer s, or in no orbital, as between the atoms. Most metals' empty p shells aren't projected on, so their neighbours' counts and shares take in part of that weight.", "The d shell of La is wide enough to take in part of the neighbours' states, so its weight in the filled states and at the Fermi level can be too high.", "The f shell of La is empty in the free atom, so its count is mixed in from other states, and its weight in the filled states and at the Fermi level depends much on the projection.", "These states are calculated without spin–orbit coupling, which would split Ir 5d."], "values": {"filled_shells": {"La 5d": {"electrons_per_atom": 2.2, "centre_eV": -1.84, "lower_mark_eV": -4.0, "upper_mark_eV": -0.2}, "La 4f": {"electrons_per_atom": 0.2, "centre_eV": -1.97, "lower_mark_eV": -3.8, "upper_mark_eV": -0.2}, "Ir 5d": {"electrons_per_atom": 7.9, "centre_eV": -2.88, "lower_mark_eV": -3.6, "upper_mark_eV": -2.0}, "Ag 4d": {"electrons_per_atom": 9.8, "centre_eV": -4.92, "lower_mark_eV": -5.3, "upper_mark_eV": -4.6}}, "states_at_the_fermi_level_per_eV_per_atom": 0.88, "mean_states_per_eV_per_atom_in_ranges_from_the_fermi_level": {"−1.5 to 0 eV": 0.66, "−0.3 to 0 eV": 0.78, "0 to 0.3 eV": 0.94, "0 to 1.5 eV": 1.22}, "shares_at_the_fermi_level_percent": {"La 5d": 70, "La 4f": 7, "Ir 5d": 4, "Ag 4d": 1, "the rest": 17}, "states_at_the_fermi_level_per_eV_per_atom_of_its_element": {"La 5d": 1.03, "La 4f": 0.1, "Ir 5d": 0.18, "Ag 4d": 0.054}}, "structure": {"cell": {"a": 5.908, "b": 7.013, "c": 8.508, "alpha": 100.47, "beta": 102.77, "gamma": 115.05}, "sites": [["La", "2i", 0.0609, 0.2021, 0.323], ["La", "2i", 0.2984, 0.8438, 0.128], ["La", "2i", 0.3407, 0.4607, 0.7678], ["Ir", "2i", 0.2427, 0.1651, 0.9714], ["Ag", "2i", 0.364, 0.7642, 0.4892]], "relaxed_in": "r²SCAN", "starting_structure": "a calculated one from the Alexandria database"}, "ground_state": {"method": "r²SCAN", "program": "our DFT code", "energy_above_hull_meV_per_atom": 38, "magnetic_order": "none"}, "notes_on_the_results": {"notes": ["Within 1.5 eV of the Fermi level the density of states, per eV and atom and averaged over about 0.1 eV, is highest (1.95) at the upper end of that range. Within 1.5 eV of the Fermi level it is lowest (0.12) at the lower end of that range.", "The remaining notes are on the crystal's structure and ground state.", "Another structure of this formula, one from Alexandria in space group Pnma, lies 33 meV per atom below the crystal."]}, "run_times": {"this_property": ["Our DFT code, r²SCAN single point with density of states (10 atoms, 210 k-points, 1,188-point k-mesh for the density of states): 1.8 min on 16 vCPUs (Intel Xeon)."]}}